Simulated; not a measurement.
{"series": "surface segregation, as the face changes (dopant: Sn; crystal: diamond; cover: H)", "what_changes": "the face", "about": "These values are gathered from the members' own records, and the series may have further members that aren't given here. A pair of members is compared in the methods that have both. The methods disagree on it if two put it in opposite orders, each by more than any stated margin, and it's otherwise too close to tell if one is within that margin. Signs are counted likewise. A percentage is null where the mean size is within the margin. Agreement between methods doesn't show that they're right.", "quantities": [{"quantity": "the segregation energy from a deep layer to the lowest site in the outermost layer of the atoms that it replaces, with any cover left in place, in eV", "methods_and_checks": ["Plane-wave PAW DFT on slabs in the DFT code, with no zero-point terms. The structures were relaxed with r²SCAN+rVV10, and any other method is a single point on those. This sort of step missed our check against measurements. Against 6 measured segregation enthalpies on Si(001) and Ge(001), r²SCAN+rVV10 was off by 0.29 eV on average (53% of their mean size), and too low in 4. On the same structures the error was 0.30 eV (53%) in HSE06-D3(BJ), 0.26 eV (47%) in rev-vdW-DF2, 0.28 eV (51%) in RPBE. Of 9 differences over 0.3 eV between those cases, r²SCAN+rVV10 had the right sign in 8, and was off by 0.39 eV (72%) on average. The references are all one laboratory's, from growth that may not have reached equilibrium, and no compound was checked. RPBE has no dispersion term, so can put a state that dispersion binds, as it does a large adsorbed molecule, far too high. The methods' agreement is therefore also counted without it. "], "members": [{"member": "(001)-2×1", "note": "Its own record lists a doubt.", "r²SCAN+rVV10": -9.77, "HSE06-D3(BJ)": -9.34, "rev-vdW-DF2": -9.61, "RPBE": -9.62, "ωB97M-V": -9.64}, {"member": "(110)", "note": "Its own record lists a doubt.", "r²SCAN+rVV10": -7.67, "HSE06-D3(BJ)": -7.32, "rev-vdW-DF2": -7.53, "RPBE": -7.62, "ωB97M-V": -7.5}], "agreement": {"margin": 0.03, "all methods but RPBE": {"on_each_member's_sign": {"agree": 2, "disagree": 0}, "on_each_pair's_order": {"agree": 1, "disagree": 0}}, "all methods": {"on_each_member's_sign": {"agree": 2, "disagree": 0}, "on_each_pair's_order": {"agree": 1, "disagree": 0}}, "HSE06-D3(BJ) against r²SCAN+rVV10": {"on_each_member's_sign": {"agree": 2, "disagree": 0}, "on_each_pair's_order": {"agree": 1, "disagree": 0}, "mean_difference": 0.39, "mean_absolute_difference_as_percent_of_the_mean_size": 4.5, "mean_absolute_difference_in_changes_between_members_as_percent_of_their_mean_size": 3.8}, "rev-vdW-DF2 against r²SCAN+rVV10": {"on_each_member's_sign": {"agree": 2, "disagree": 0}, "on_each_pair's_order": {"agree": 1, "disagree": 0}, "mean_difference": 0.15, "mean_absolute_difference_as_percent_of_the_mean_size": 1.7, "mean_absolute_difference_in_changes_between_members_as_percent_of_their_mean_size": 1.0}, "ωB97M-V against r²SCAN+rVV10": {"on_each_member's_sign": {"agree": 2, "disagree": 0}, "on_each_pair's_order": {"agree": 1, "disagree": 0}, "mean_difference": 0.15, "mean_absolute_difference_as_percent_of_the_mean_size": 1.7, "mean_absolute_difference_in_changes_between_members_as_percent_of_their_mean_size": 1.9}, "RPBE against r²SCAN+rVV10": {"on_each_member's_sign": {"agree": 2, "disagree": 0}, "on_each_pair's_order": {"agree": 1, "disagree": 0}, "mean_difference": 0.1, "mean_absolute_difference_as_percent_of_the_mean_size": 1.1, "mean_absolute_difference_in_changes_between_members_as_percent_of_their_mean_size": 4.8}}}, {"quantity": "the segregation energy from a deep layer to the lowest site in the second outermost layer of the atoms that it replaces, with any cover left in place, in eV", "methods_and_checks": ["Plane-wave PAW DFT on slabs in the DFT code, with no zero-point terms. The structures were relaxed with r²SCAN+rVV10, and any other method is a single point on those. This sort of step missed our check against measurements. Against 6 measured segregation enthalpies on Si(001) and Ge(001), r²SCAN+rVV10 was off by 0.29 eV on average (53% of their mean size), and too low in 4. On the same structures the error was 0.30 eV (53%) in HSE06-D3(BJ), 0.26 eV (47%) in rev-vdW-DF2, 0.28 eV (51%) in RPBE. Of 9 differences over 0.3 eV between those cases, r²SCAN+rVV10 had the right sign in 8, and was off by 0.39 eV (72%) on average. The references are all one laboratory's, from growth that may not have reached equilibrium, and no compound was checked. RPBE has no dispersion term, so can put a state that dispersion binds, as it does a large adsorbed molecule, far too high. The methods' agreement is therefore also counted without it. "], "members": [{"member": "(001)-2×1", "note": "Its own record lists a doubt.", "r²SCAN+rVV10": -6.64, "HSE06-D3(BJ)": -6.28, "rev-vdW-DF2": -6.48, "RPBE": -6.39, "ωB97M-V": -6.41}, {"member": "(110)", "note": "Its own record lists a doubt.", "r²SCAN+rVV10": -2.98, "HSE06-D3(BJ)": -2.86, "rev-vdW-DF2": -2.85, "RPBE": -2.89, "ωB97M-V": -2.92}], "agreement": {"margin": 0.03, "all methods but RPBE": {"on_each_member's_sign": {"agree": 2, "disagree": 0}, "on_each_pair's_order": {"agree": 1, "disagree": 0}}, "all methods": {"on_each_member's_sign": {"agree": 2, "disagree": 0}, "on_each_pair's_order": {"agree": 1, "disagree": 0}}, "HSE06-D3(BJ) against r²SCAN+rVV10": {"on_each_member's_sign": {"agree": 2, "disagree": 0}, "on_each_pair's_order": {"agree": 1, "disagree": 0}, "mean_difference": 0.24, "mean_absolute_difference_as_percent_of_the_mean_size": 5.0, "mean_absolute_difference_in_changes_between_members_as_percent_of_their_mean_size": 6.6}, "rev-vdW-DF2 against r²SCAN+rVV10": {"on_each_member's_sign": {"agree": 2, "disagree": 0}, "on_each_pair's_order": {"agree": 1, "disagree": 0}, "mean_difference": 0.145, "mean_absolute_difference_as_percent_of_the_mean_size": 3.0, "mean_absolute_difference_in_changes_between_members_as_percent_of_their_mean_size": 0.8}, "ωB97M-V against r²SCAN+rVV10": {"on_each_member's_sign": {"agree": 2, "disagree": 0}, "on_each_pair's_order": {"agree": 1, "disagree": 0}, "mean_difference": 0.145, "mean_absolute_difference_as_percent_of_the_mean_size": 3.0, "mean_absolute_difference_in_changes_between_members_as_percent_of_their_mean_size": 4.6}, "RPBE against r²SCAN+rVV10": {"on_each_member's_sign": {"agree": 2, "disagree": 0}, "on_each_pair's_order": {"agree": 1, "disagree": 0}, "mean_difference": 0.17, "mean_absolute_difference_as_percent_of_the_mean_size": 3.5, "mean_absolute_difference_in_changes_between_members_as_percent_of_their_mean_size": 4.4}}}]}